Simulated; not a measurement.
{"fragment": "CH2CNC", "formula": "C3H2N", "covered_by": "N*, 4 in the cell, or 3.9 a nm²", "face": "Ru(0001)", "about": "Part of a network of reactions for the thermal atomic layer deposition of Ru on itself. The slab was cut from the crystal at rev-vdW-DF2's lattice (a = 2.711, c = 4.276 Å), and is 6.4 Å thick, with its lowest 50% of atoms held. In rev-vdW-DF2's tests of this slab with Cl, CO and an adatom, a finer k-mesh than the energies' moved an energy of adsorption by up to 0.01 eV (0.5%), a wider cell (where the site was the same) by 0.01 eV (0.6%), and more held layers by 0.07 eV (3.3%), where the percentages are of those energies' mean size.", "method": "Plane-wave PAW DFT in our DFT code. rev-vdW-DF2 made the structures and vibrations, from starts that learned potentials proposed, and r²SCAN+rVV10, optB88-vdW and RPBE are single points on those structures. optB88-vdW is close kin to rev-vdW-DF2, so their agreement shows little. RPBE has no dispersion, so it binds large fragments too weakly, to the slab and to each other. A star marks what is adsorbed. Energies are electronic, with no zero-point energy unless they say so. PET-MAD ran with D3 dispersion. The slab is Ru64, with its lowest 32 atoms held, in a cell of 1.02 nm² by 22.5 Å, with a dipole correction. Its k-mesh is 2×2 shifted for structures and 3×3 shifted for energies, which are extrapolated from a Gaussian smearing of 0.2 eV. Each energy had a search for lower electronic states. rev-vdW-DF2's also tested for a magnet, and the other methods have spin only where it found one. In a bond or a structure the slab's atoms are marked (s) and the layer's (l), and z is from the slab's highest atom under the layer alone. Atoms count as bonded within 1.22 times the sum of their covalent radii plus 0.1 Å, and hollows of different stacking aren't told apart. Wavenumbers are with the slab held still, so by the reduced mass the stretch of a bond to one of its atoms is too low, by up to about half where that atom is much the lighter. The layer is held still too, so the stretch of a heavy atom's bond to one of its light atoms can be several times too low. The layer's copies are spectators, and whatever the equation names is added to them. Every structure has that same count, which stay whole on the slab but are arranged anew, and its energy is taken against the layer alone, as its own search arranged it, which needn't be the lowest way. What is added can squeeze the spectators into the rest of a small cell, which can cost more than on a wide face at this coverage. Only a metal atom that is added, bare or in a complex, may bond to spectators, and not if one of its ligands is their like. Any other bond to one counts as another species, and so as another step. Whether such a layer would form, or last at a process's temperature, isn't tested here.", "the_layer_alone_in_rev-vdW-DF2": {"copies_by_their_bonds": {"N to 3 Ru": 4}}, "known_errors": ["Against 9 binding energies of H, O and small molecules on Ru, Rh and Ir, derived from measurements, the mean absolute error was 0.33 eV (29% of the mean size) in rev-vdW-DF2, 0.49 (43%) in r²SCAN+rVV10, 0.33 (29%) in optB88-vdW and 0.29 (25%) in RPBE. In rev-vdW-DF2, all of them were too strong. RPBE's error is mostly that of NH₃ and two alkanes, which it binds too weakly or not at all. In rev-vdW-DF2, 7 differences between them of over 0.2 eV (0.61 on average) were 25% off, and 100% had the right sign. So rev-vdW-DF2 missed our pass mark (0.2 eV and 25%, with differences under 50% off and 85% right in sign). Trends between faces are barely tested. No measured case had a halogen, a precursor or a large ligand, or was on Mo or a compound.", "That check is of clean faces. Among spectators only two values were checked, water's binding among O on Ru and CO's barrier to burning among O on Rh (with 0.44 of a layer, against the measured 0.5), and the mean absolute error was 0.18 eV (20% of the mean size) in rev-vdW-DF2, 0.33 (37%) in r²SCAN+rVV10, 0.18 (21%) in optB88-vdW and 0.27 (30%) in RPBE. These are too few for a pass.", "A lower arrangement may exist. A fragment that is no step's reactant has seldom had such a start.", "Of 161 random states and tops on covered faces, a search twice as long from another seed found one lower by over 0.1 eV for 29 (18%), by 1.12 eV at most, and only a higher one for 25. It found one for 1 of the 2 that had none.", "In 14 random cases with no spin in the narrower cells, VASP's r²SCAN+rVV10 gave the saddles' heights over their two ends within 0.008 eV of this program's on average (1.0% of their mean size), and 0.04 eV at worst."], "search": "The learned potential PET-MAD relaxed 56 starts, and then 48 changes to the lowest. Some were set aside, as it bonded to a spectator (1 start). Another learned potential relaxed the lowest again. DFT relaxed 3 of the proposed structures.", "reaction": "3 CH4(g) + NH3(g) → CH2CNC* + 6.5 H2(g)", "its_energy_eV": {"covered": {"rev-vdW-DF2": 4.34, "r²SCAN+rVV10": 4.8, "optB88-vdW": 4.46, "RPBE": 5.83, "range": "1.49 eV, 31% of their mean size (0.46 eV without RPBE)", "signs": "agree"}, "clean": {"rev-vdW-DF2": 3.73, "r²SCAN+rVV10": 4.14, "optB88-vdW": 3.83, "RPBE": 5.18}}, "rise_from_the_clean_face_eV": {"rev-vdW-DF2": 0.61, "r²SCAN+rVV10": 0.67, "optB88-vdW": 0.63, "RPBE": 0.65, "range": "0.06 eV, 9% of their mean size (0.06 eV without RPBE)", "signs": "agree"}, "in_rev-vdW-DF2": {"bonded": "C to 3 Ru (×2); N to 1 Ru; C to 1 Ru", "bonded_on_the_clean_face": "C to 3 Ru; N to 1 Ru; C to 2 Ru; C to 1 Ru", "bonds_to_the_slab_Å": {"C1–Ru(s)": [1.98, 2.08, 2.1], "N2–Ru(s)": [2.2], "C3–Ru(s)": [2.07, 2.32, 2.47], "C4–Ru(s)": [2.22]}, "own_bonds_Å": {"C1–N2": 1.34, "N2–C3": 1.4, "C3–C4": 1.44, "C4–H5": 1.09, "C4–H6": 1.1}, "bader_charge_e": -0.82, "bader_charges_e": {"C1": 0.09, "N2": -1.02, "C3": 0.15, "C4": -0.13, "H5": 0.05, "H6": 0.06}, "work_function_eV": {"the_layer_alone": 5.59, "with_it": 5.5}, "wavenumbers_cm-1": "183 224 273 348 402 445 499 523 572 653 866 898 1040 1159 1219 1398 2979 3064", "to_the_nearest_spectators_Å": ["C3–N(l) 3.06", "H6–N(l) 3.24", "C1–N(l) 3.41"], "structure_Å": "C1 0.00 0.00 1.34; N2 1.06 0.44 2.02; C3 2.32 -0.06 1.66; C4 3.54 0.53 2.15; H5 4.32 -0.16 2.47; H6 3.45 1.43 2.77; Ru(s) -0.27 -1.42 -0.02; Ru(s) -1.46 0.89 0.14; Ru(s) 1.20 0.94 -0.12; Ru(s) 2.52 -1.36 0.06; Ru(s) 3.89 0.88 -0.01; N(l) 2.53 -3.05 1.06; N(l) 4.00 4.12 1.05; N(l) -2.95 1.69 1.06"}, "run_times": ["a search for a fragment's layers with the learned potential PET-MAD (84 atoms): 798 s on 16 vCPUs (AMD EPYC).", "anneals by molecular dynamics, and relaxations with a learned potential, and not DFT (68 atoms): 113 s on one shared H100.", "relaxations with a learned potential, and not DFT, 2 runs (68 to 74 atoms): 1 s each on one shared H100.", "rev-vdW-DF2 relaxation of a slab in our DFT code, 8 runs (68 to 74 atoms): 31 to 209 s each on 16 vCPUs (AMD EPYC, Intel Xeon).", "rev-vdW-DF2 single point on a slab in our DFT code, with a search for lower electronic states, 3 runs (68 to 74 atoms): 22 to 361 s each on 16 vCPUs (AMD EPYC, Intel Xeon).", "a search for a fragment's poses with the learned potential PET-MAD (70 atoms): 376 s on 16 vCPUs (AMD EPYC).", "a search for a fragment's poses among spectators with the learned potential PET-MAD (74 atoms): 259 s on 16 vCPUs (Intel Xeon).", "r²SCAN+rVV10 single point on a slab in our DFT code, with a search for lower electronic states, 2 runs (68 to 74 atoms): 116 to 515 s each on 16 vCPUs (AMD EPYC, Intel Xeon).", "optB88-vdW single point on a slab in our DFT code, with a search for lower electronic states, 2 runs (68 to 74 atoms): 35 to 61 s each on 16 vCPUs (AMD EPYC).", "RPBE single point on a slab in our DFT code, with a search for lower electronic states, 2 runs (68 to 74 atoms): 26 to 37 s each on 16 vCPUs (AMD EPYC).", "rev-vdW-DF2 force constants of an adsorbate by finite differences in our DFT code (74 atoms): 1,208 s on 16 vCPUs (Intel Xeon)."]}